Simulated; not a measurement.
{"formula": "NaCaIrH6", "space_group": "F-43m", "property": "dielectric response", "method": {"name": "r²SCAN perturbation theory, at 0 K", "program": "dft", "known_error": "In our tests against measurements, in r²SCAN, electronic permittivities under 5, in transition metals' compounds, were typically 10% off (4 crystals), and static ones under 20 were 4% off (85, mostly measured at room temperature)."}, "notes": ["The indices and the reflectance, at normal incidence, hold well below the gap and above the vibrations, and the polarisability is by Clausius and Mossotti's relation.", "Tensors have x along a and y in the plane of a and b, and a Born tensor is that of the atom at its site's listed position, with a row for each direction of the field.", "The listed frequencies are harmonic, at Γ and transverse, with each degenerate set given once. Stability away from Γ wasn't calculated.", "The static permittivity is for a cell that keeps its shape, so it leaves out any part from a piezoelectric strain.", "The values leave out spin–orbit coupling.", "The remaining notes are on the crystal's structure and ground state.", "The gap in r²SCAN is typically 20 to 30% too narrow, by our tests.", "With spin–orbit coupling a gap in r²SCAN is usually too narrow, so it needn't be nearer the real one than the gap without."], "values": {"static_permittivity": 8.15, "electronic_permittivity": 3.66, "ionic_permittivity": 4.5, "refractive_index": 1.91, "principal_refractive_indices": [1.913, 1.913, 1.913], "birefringence": 0.0, "reflectance_below_the_gap": 0.098, "electronic_polarisability_Å3_per_formula_unit": 10.4, "static_permittivity_tensor": [[8.15, 0, 0], [0, 8.15, 0], [0, 0, 8.15]], "electronic_permittivity_tensor": [[3.66, 0, 0], [0, 3.66, 0], [0, 0, 3.66]], "born_charges_e": [{"site": "Na", "mean": 1.01}, {"site": "Ca", "mean": 2.18}, {"site": "Ir", "mean": -1.66}, {"site": "H", "mean": -0.25, "tensor": [[-0.91, 0, 0], [0, 0.07, 0.07], [0, 0.07, 0.07]]}], "infrared_active_frequencies_cm-1": [163, 186, 837, 930, 1757], "permittivity_that_each_adds": [3.85, 0.33, 0.03, 0.01, 0.27], "other_optical_frequencies_cm-1": [417, 873, 2069, 2093], "highest_polar_longitudinal_frequency_cm-1": 1822}, "structure": {"cell": {"a": 7.175}, "sites": [["Na", "4a", 0, 0, 0], ["Ca", "4b", 0.5, 0.5, 0.5], ["Ir", "4c", 0.25, 0.25, 0.25], ["H", "24g", 0.0177, 0.25, 0.25]], "relaxed_in": "r²SCAN", "starting_structure": "a calculated one from the Materials Project"}, "ground_state": {"method": "r²SCAN", "program": "dft", "energy_above_hull_meV_per_atom": 0, "magnetic_order": "none"}, "notes_on_the_results": {"notes": ["Of the 4.50 that the ions add to the mean permittivity, 3.85 comes from the vibration at 163 cm⁻¹ (kinetic energy 50% Na, 27% Ca and 23% Ir). The polar vibrations' mean frequency, weighted by what each adds and taken over inverse squares, is 170 cm⁻¹.", "The lowest optical vibration's kinetic energy is 50% Na, 27% Ca and 23% Ir, and the highest one's 100% H."]}, "run_times": {"this_property": ["r²SCAN DFPT Γ-point phonons, permittivity and Born charges with their ground state (9 atoms, 5×5×5 k-mesh, further k-points of its own for the field's response): 23 s on 4 vCPUs (AMD EPYC)."]}}